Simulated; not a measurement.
{"formula": "NaAlH4", "space_group": "I4_1/a", "property": "Seebeck coefficient against doping and temperature", "of": {"carriers": "electrons"}, "method": {"name": "Boltzmann equation at a constant relaxation time, on r²SCAN's bands with spin–orbit coupling", "program": "The DFT code and BoltzTraP2 26.3.1", "known_error": "In our only tests with gaps over 1 eV in r²SCAN, on three oxides and TiCoSb, whose gaps reach 2.2 eV, it fell short of all 14 measured coefficients, typically by a third."}, "notes": ["BoltzTraP2 interpolated the bands from 399 k-points that symmetry leaves distinct, and misses further points near the edges by about 1 meV.", "Each mass is that of one parabolic band with as many electrons and the same conductivity or Seebeck coefficient.", "The values without an axis are for grains of all orientations side by side.", "While one sign of carrier conducts, the coefficient depends on how the relaxation time changes with energy, and not on its length. The second set of values has scattering in proportion to the density of states, which in doped crystals missed measurements by more, nearly always falling short, and sometimes had the wrong sign.", "Doping only moves the Fermi level in the static crystal's bands, which is crude at 10²¹ per cm³. Phonon drag and polarons are left out, and whether the crystal can be so doped or so heated isn't calculated.", "The remaining notes are on the crystal's structure and ground state.", "The gap in r²SCAN is typically 20 to 30% too narrow, by our tests."], "caution": "The crystal's structure or ground state is in some doubt; see the notes after the results.", "structure": {"origin_choice": 2, "cell": {"a": 4.957, "c": 11.052}, "sites": [["Na", "4a", 0, 0.25, 0.125], ["Al", "4b", 0, 0.25, 0.625], ["H", "16f", 0.1403, 0.013, 0.7055]], "relaxed_in": "r²SCAN", "starting_structure": "a measured one from the Crystallography Open Database"}, "values": {"net_doping_per_cm3": [1e+18, 1e+19, 1e+20, 1e+21], "seebeck_coefficient_microvolt_per_K": {"300 K": [-487, -293, -133, -76], "600 K": [-631, -435, -256, -134], "900 K": [-724, -526, -336, -174]}, "seebeck_coefficient_with_scattering_by_density_of_states_microvolt_per_K": {"300 K": [-421, -228, -66, -31], "600 K": [-522, -325, -143, -56], "900 K": [-598, -401, -212, -86]}, "seebeck_coefficient_by_axis_microvolt_per_K": {"a": {"300 K": [-489, -295, -134, -76], "600 K": [-631, -434, -255, -134], "900 K": [-723, -526, -335, -174]}, "c": {"300 K": [-483, -288, -130, -78], "600 K": [-633, -437, -260, -133], "900 K": [-726, -528, -338, -172]}}, "conductivity_over_relaxation_time_1e18_per_ohm_m_s": {"300 K": [0.046, 0.46, 4.2, 37], "600 K": [0.041, 0.41, 3.9, 37], "900 K": [0.038, 0.38, 3.8, 36]}, "conductivity_over_relaxation_time_by_axis_1e18_per_ohm_m_s": {"a": {"300 K": [0.054, 0.54, 5.0, 42], "600 K": [0.048, 0.48, 4.6, 42], "900 K": [0.044, 0.44, 4.4, 42]}, "c": {"300 K": [0.031, 0.31, 2.7, 26], "600 K": [0.027, 0.27, 2.6, 25], "900 K": [0.025, 0.25, 2.5, 24]}}, "fermi_level_above_the_conduction_band_bottom_eV": {"300 K": [-0.08, -0.02, 0.07, 0.24], "600 K": [-0.23, -0.11, 0.02, 0.22], "900 K": [-0.41, -0.23, -0.05, 0.18]}, "conductivity_mass_in_electron_masses": {"300 K": [0.61, 0.61, 0.67, 0.77], "600 K": [0.69, 0.69, 0.72, 0.77], "900 K": [0.74, 0.74, 0.75, 0.79]}, "seebeck_mass_in_electron_masses": {"300 K": [0.95, 0.97, 1.1, 2.6], "600 K": [1.5, 1.5, 1.7, 2.6], "900 K": [2.0, 2.0, 2.1, 2.5]}, "highest_power_factor_over_relaxation_time_1e10_W_per_m_K2_s": {"300 K": 21, "600 K": 65, "900 K": 110}, "doping_at_that_power_factor_per_cm3": {"300 K": 1e+21, "600 K": 1e+21, "900 K": 1e+21}, "seebeck_coefficient_at_that_power_factor_microvolt_per_K": {"300 K": -76, "600 K": -134, "900 K": -174}, "with_a_coefficient_of_at_least_100_microvolt_per_K": {"highest_power_factor_over_relaxation_time_1e10_W_per_m_K2_s": {"300 K": 11}, "doping_at_that_power_factor_per_cm3": {"300 K": 3e+20}, "seebeck_coefficient_at_that_power_factor_microvolt_per_K": {"300 K": -100}}, "gap_of_these_bands_eV": 5.21}, "ground_state": {"method": "r²SCAN", "program": "dft", "energy_above_hull_meV_per_atom": 0, "magnetic_order": "none"}, "notes_on_the_results": {"notes": ["The bands have a gap of 5.21 eV, against a gap of 5.21 eV without spin–orbit coupling.", "Within 0.3 eV of their bottom, the conduction bands have minima at a point near k = (0, 0, 0.36) (2 valleys), at a point near k = (0.39, 0.38, 0.01) (4 valleys, 0.14 eV higher) and at Γ (one valley, 0.21 eV higher). Here k is in the reciprocal axes of the conventional cell. Valleys with a barrier of under 15 meV between them count as one.", "The highest power factor is sought among the dopings of 10¹⁷ to 10²¹ per cm³ that give the coefficient the carriers' own sign, and leave the Fermi level within 0.5 eV of the gap. At 300, 600 and 900 K it is still rising at one of those limits. At 300 K its coefficient is under 100 μV/K in size, so the carriers' own conduction of heat would leave a poor thermoelectric.", "The remaining notes are on the crystal's structure and ground state.", "Its volume ends 5% smaller than in the measured structure from which it began, which is beyond the usual error.", "Only estimates put some other structures of this formula higher, so one may still be lower. They rest partly on a stored DFT result in the DFT code's r²SCAN, and partly on structures that a learned potential relaxed, and DFT didn't."]}, "run_times": {"this_property": ["r²SCAN+SOC single point with band energies, 3 runs (12 atoms, 75 k-points): from 4 s (bands at 49 k-points) to 10 s (bands at 265 k-points) on 16 vCPUs (AMD EPYC), summing to 23 s.", "BoltzTraP2, band interpolation and Boltzmann transport (12 atoms, 7 bands, 399 irreducible k-points): 7 s on 4 vCPUs (AMD EPYC).", "BoltzTraP2, band interpolation and search for valleys (12 atoms, 7 bands, 399 irreducible k-points): 4 s on 4 vCPUs (AMD EPYC).", "Together these used 6.9 vCPU-minutes."]}}